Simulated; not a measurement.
{"material": "HfIr₃ on 6H-SiC(0001)", "family": "contacts to silicon carbide", "design": {"semiconductor": "6H-SiC", "face": "(0001)", "contact": "HfIr3"}, "name": "HfIr₃ on 6H-SiC(0001)", "semiconductor": "6H-SiC", "semiconductor_face": "(0001)", "contact": "HfIr3", "contact_structure": "relaxed from COD 1522740", "contact_space_group": "Pm-3m", "spin": "none, so any magnetic order is left out", "terminating_element": null, "segregated_element": null, "method": "Periodic cells of alternating semiconductor and contact, each with two interfaces and its own orientation of the contact, which takes the strain. The learned potential PET-MAD chose each cell's endings and arrangement. Our DFT code then relaxed all but the semiconductor's middle in r²SCAN (PAW, 480 eV). A barrier joins r²SCAN's Fermi level to the bulk's HSE06 band edges through the electrostatic potential in that middle, with spin–orbit coupling in the valence edge. It is the named face's, and the interface energy is the mean of that face's and the opposite one's. The interface energy is against the bulk semiconductor and the strained contact, whose strain energy is the learned potential's, at the chemical potentials given, which are in the middle of any range that is left free, and against the pure element for any added atoms. That with no reservoir has each cell at the potentials that favour it least, of those that the two crystals allow. A relaxation has settled once its forces are under 0.12 eV/Å and the next step promises under 0.03 eV, or once they are under 0.35 eV/Å and two steps have gained under 0.03 eV.", "check_against_measurements": {"summary": "This method failed its comparison with measurements on such contacts. Against 8 published barriers of cleanly laid or reacted contacts on bare 6H-SiC, it was 0.39 eV off (root mean square), and 0.18 eV too high on average. Seven more, on oxygen-covered 3C-SiC, were 0.71 eV too low. Over all 15, the difference between two contacts was 0.51 eV off, which is worse than the 0.41 eV of predicting none, and had the right sign in only 12 of 23 pairs that differ by 0.2 eV or more. Most compounds, and interface energies, are unchecked. The calculated gaps are 0.11 to 0.14 eV under the measured ones in Hara's thesis (Kyoto University). So these values are this method's, and aren't known to be a real contact's.", "properties": {}}, "notes": ["on this polar face the barrier is rough, as the potential's slope in the semiconductor's middle is followed in a straight line to the face", "every interface is clean and at 0 K; the search lets the outer 3 to 4 Å of each crystal mix, which for a reactive metal can take up most or all of the contact, as that may be only 11 Å thick", "the search is short and can miss the lowest arrangement, and the barriers have no image lowering or band bending", "the k-mesh is shifted to leave out the zone's centre, so states at a band's very edge aren't sampled; a negative barrier means that the Fermi level lies in the band, and its size is rough", "VASP supplied the band edges' small steps from the k-mesh to the true extrema, and the spin–orbit shift", "the search could add or remove outer atoms, so the element that meets the contact needn't be the one that usually ends this face"], "electron_barrier_eV": 1.11, "hole_barrier_eV": 1.8, "hse06_band_gap_eV": 2.91, "interface_energy_J_per_m2": 1.28, "interface_energy_with_no_reservoir_J_per_m2": 1.86, "values_are": "means over the cells", "cells_without_a_result": 0, "barrier_standard_error_eV": 0.32, "barrier_standard_error_is": "from these cells' scatter", "chemical_potentials_against_the_elements_eV": {"Si": -0.36, "C": -0.36, "Hf": -1.7, "Ir": -0.57}, "cells": [{"contact_face": "(100)", "contact_strains_percent": [-0.7, -4.4], "area_angstrom2": 73.8, "formula": "C72Hf20Ir59Si82", "electron_barrier_eV": 1.43, "hole_barrier_eV": 1.48, "interface_energy_J_per_m2": 1.21, "rough_electron_barrier_at_the_opposite_face_eV": 0.56, "k_mesh": [6, 2, 1], "largest_force_eV_per_angstrom": 0.096, "relaxation_settled": true, "thickest_mixed_layer_angstrom": 0.7, "contact_atoms": 79, "contact_atoms_over_3.6_angstrom_from_the_semiconductors": 48, "structure_from_the_learned_potential": {"lattice_angstrom": [[0.0, 5.329, 0.0], [-13.845, -2.664, 0.0], [-1.222, -1.421, 38.102]], "species": ["Ir", "Hf", "Hf", "Hf", "Ir", "Ir", "Hf", "Hf", "Ir", "Ir", "Ir", "Ir", "Ir", "Ir", "Ir", "Ir", "Ir", "Ir", "Ir", "Ir", "Si", "Si", "Si", "Si", "Si", "Si", "Si", "Si", "Si", "C", "C", "C", "C", "C", "C", "C", "C", "C", "Si", "Si", "Si", "Si", "Si", "Si", "Si", "Si", "Si", "C", "C", "C", "C", "C", "C", "C", "C", "C", "Si", "Si", "Si", "Si", "Si", "Si", "Si", "Si", "Si", "C", "C", "C", "C", "C", "C", "C", "C", "C", "Si", "Si", "Si", "Si", "Si", "Si", "Si", "Si", "Si", "C", "C", "C", "C", "C", "C", "C", "C", "C", "Si", "Si", "Si", "Si", "Si", "Si", "Si", "Si", "Si", "C", "C", "C", "C", "C", "C", "C", "C", "C", "Si", "Si", "Si", "Si", "Si", "Si", "Si", "Si", "Si", "C", "C", "C", "C", "C", "C", "C", "C", "C", "Si", "Si", "Si", "Si", "Si", "Si", "Si", "Si", "Si", "C", "C", "C", "C", "C", "C", "C", "C", "C", "Si", "Si", "Si", "Si", "Si", "Si", "Si", "Si", "Si", "C", "C", "C", "C", "C", "C", "C", "C", "C", "Si", "Si", "Si", "Si", "Si", "Si", "Si", "Si", "Si", "Ir", "Ir", "Hf", "Hf", "Ir", "Ir", "Hf", "Hf", "Hf", "Si", "Ir", "Ir", "Ir", "Ir", "Ir", "Ir", "Ir", "Ir", "Ir", "Ir", "Hf", "Hf", "Hf", "Hf", "Hf", "Ir", "Ir", "Ir", "Ir", "Ir", "Ir", "Ir", "Ir", "Ir", "Ir", "Ir", "Ir", "Ir", "Ir", "Ir", "Hf", "Hf", "Hf", "Hf", "Hf", "Ir", "Ir", "Ir", "Ir", "Ir", "Ir", "Ir", "Ir", "Ir", "Ir", "Ir", "Ir", "Ir", "Ir", "Ir"], "cartesian_positions_angstrom": [[-12.307, 1.755, -13.362], [-9.561, 1.75, -13.361], [-1.208, 4.414, -13.359], [-12.308, -0.907, -13.366], [-9.511, -0.912, -13.271], [-1.257, 1.753, -13.269], [-4.024, 1.753, -13.291], [-6.745, -0.911, -13.294], [-6.8, 1.753, -13.216], [-3.966, 4.417, -13.217], [-13.659, -2.261, -11.307], [-10.956, 3.068, -11.306], [-10.956, 0.443, -11.286], [-13.658, 0.442, -11.281], [-2.559, 0.423, -11.125], [-8.211, 3.089, -11.129], [-2.568, 3.084, -11.124], [-8.202, 0.418, -11.122], [-5.39, 3.086, -11.087], [-5.382, 0.422, -11.091], [-12.308, 1.78, -9.812], [-1.196, 4.414, -9.76], [-9.572, 1.75, -9.761], [-6.691, 1.745, -9.699], [-4.081, 4.412, -9.698], [-10.026, -0.923, -9.717], [-0.748, 1.739, -9.716], [-3.772, 1.743, -9.682], [-6.998, -0.923, -9.681], [-12.308, 1.785, -7.917], [-0.112, 1.757, -7.905], [-10.658, -0.906, -7.907], [-1.497, 4.434, -7.878], [-9.274, 1.771, -7.878], [-7.566, -0.9, -7.85], [-3.203, 1.766, -7.85], [-6.242, 1.767, -7.844], [-4.528, 4.432, -7.844], [-12.308, -0.02, -7.363], [-1.607, 2.668, -7.23], [-9.162, 0.004, -7.23], [-13.839, -2.668, -7.231], [-10.777, 2.662, -7.232], [-7.729, 2.669, -7.206], [-3.042, 0.005, -7.206], [-6.088, 0.009, -7.195], [-4.683, 2.674, -7.196], [-12.307, -0.014, -5.421], [-9.21, 0.002, -5.348], [-10.776, 2.66, -5.351], [-6.13, 0.006, -5.324], [-7.712, 2.668, -5.331], [-3.059, 0.003, -5.331], [-4.641, 2.671, -5.324], [0.005, -0.004, -5.351], [-1.561, 2.666, -5.348], [0.0, 1.777, -4.732], [-10.77, -0.888, -4.732], [-12.308, 1.762, -4.728], [-7.682, -0.885, -4.704], [-9.238, 1.776, -4.706], [-4.604, 4.445, -4.697], [-6.166, 1.78, -4.697], [-1.531, 4.44, -4.705], [-3.088, 1.779, -4.704], [0.0, 1.776, -2.831], [-10.768, -0.888, -2.831], [-12.307, 1.776, -2.831], [-7.692, -0.888, -2.831], [-9.23, 1.776, -2.831], [-4.615, 4.441, -2.831], [-6.153, 1.776, -2.831], [-1.538, 4.441, -2.831], [-3.077, 1.776, -2.831], [-1.538, 0.888, -2.204], [-12.307, -1.776, -2.204], [0.0, 3.553, -2.204], [-9.23, -1.776, -2.204], [-10.768, 0.888, -2.204], [-6.153, 3.553, -2.204], [-7.692, 0.888, -2.204], [-3.077, 3.553, -2.204], [-4.615, 0.888, -2.204], [-1.538, 0.888, -0.317], [-12.307, -1.776, -0.317], [0.0, 3.553, -0.317], [-9.23, -1.776, -0.317], [-10.768, 0.888, -0.317], [-6.153, 3.553, -0.317], [-7.692, 0.888, -0.317], [-3.077, 3.553, -0.317], [-4.615, 0.888, -0.317], [-12.307, 0.0, 0.314], [-9.23, 0.0, 0.314], [-10.768, 2.664, 0.314], [-6.153, 0.0, 0.314], [-7.692, 2.664, 0.314], [-3.077, 0.0, 0.314], [-4.615, 2.664, 0.314], [0.0, 0.0, 0.314], [-1.538, 2.664, 0.314], [-12.307, 0.0, 2.206], [-9.23, 0.0, 2.206], [-10.768, 2.664, 2.206], [-6.153, 0.0, 2.206], [-7.692, 2.664, 2.206], [-3.077, 0.0, 2.206], [-4.615, 2.664, 2.206], [0.0, 0.0, 2.206], [-1.538, 2.664, 2.206], [-1.538, 0.888, 2.831], [-12.307, -1.776, 2.831], [0.0, 3.553, 2.831], [-9.23, -1.776, 2.831], [-10.768, 0.888, 2.831], [-6.153, 3.553, 2.831], [-7.692, 0.888, 2.831], [-3.077, 3.553, 2.831], [-4.615, 0.888, 2.831], [-1.537, 0.883, 4.715], [-12.314, -1.775, 4.718], [0.002, 3.548, 4.724], [-9.222, -1.775, 4.718], [-10.768, 0.894, 4.728], [-6.155, 3.547, 4.715], [-7.694, 0.883, 4.724], [-3.071, 3.558, 4.719], [-4.62, 0.894, 4.719], [-0.011, 1.77, 5.357], [-10.768, -0.894, 5.33], [-12.313, 1.784, 5.352], [-7.681, -0.894, 5.357], [-9.224, 1.784, 5.352], [-4.622, 4.444, 5.331], [-6.165, 1.774, 5.356], [-1.526, 4.439, 5.356], [-3.07, 1.779, 5.331], [-10.768, -0.904, 7.204], [-4.629, 4.442, 7.204], [-3.063, 1.777, 7.204], [-12.319, 1.79, 7.248], [-9.219, 1.792, 7.25], [-6.172, 1.78, 7.258], [-1.519, 4.445, 7.258], [-0.022, 1.777, 7.261], [-7.671, -0.889, 7.262], [-4.603, 2.656, 7.802], [-3.088, -0.009, 7.802], [-12.305, -0.004, 7.809], [-9.232, -0.003, 7.811], [-10.77, 2.651, 7.873], [-6.133, 0.013, 7.906], [-1.559, 2.679, 7.907], [-13.843, -2.644, 7.936], [-7.692, 2.684, 7.936], [-4.572, 2.614, 9.645], [-3.12, -0.051, 9.645], [-12.294, -0.02, 9.653], [-9.244, -0.019, 9.656], [-10.77, 2.613, 9.796], [-6.102, 0.04, 9.852], [-1.59, 2.704, 9.854], [-13.843, -2.611, 9.921], [-7.694, 2.719, 9.924], [-10.77, -0.923, 10.323], [-4.59, 4.301, 10.394], [-3.101, 1.638, 10.394], [-9.222, 1.673, 10.429], [-12.317, 1.668, 10.434], [-6.067, 1.89, 10.479], [-13.822, -0.711, 10.48], [-1.623, 4.557, 10.481], [-7.713, -0.708, 10.481], [-5.21, 3.001, 12.655], [-2.463, 0.332, 12.66], [-7.937, 2.922, 12.714], [-13.587, -2.403, 12.717], [-13.461, 0.277, 12.703], [-8.053, 0.272, 12.707], [-10.755, 0.393, 12.807], [-2.358, 2.986, 12.787], [-5.314, 0.324, 12.787], [-10.756, 3.038, 13.356], [-3.844, 1.663, 14.674], [-3.83, 4.327, 14.674], [-6.624, -1.027, 14.704], [-1.046, 1.639, 14.708], [-12.18, -0.985, 14.747], [-9.334, -0.986, 14.749], [-1.057, 4.325, 14.725], [-6.614, 1.661, 14.725], [-12.182, 1.646, 14.763], [-9.332, 1.645, 14.765], [-7.979, 2.996, 16.805], [-5.208, 0.324, 16.748], [-13.539, -2.332, 16.805], [-10.758, 0.326, 16.79], [-2.473, 2.989, 16.748], [-7.96, 0.328, 16.763], [-5.225, 2.992, 16.725], [-13.554, 0.328, 16.763], [-10.755, 2.992, 16.753], [-2.453, 0.328, 16.724], [-6.593, -1.002, 18.775], [-3.841, 1.657, 18.757], [-12.14, -1.004, 18.774], [-9.366, 1.658, 18.771], [-1.085, 4.322, 18.766], [-9.364, -1.003, 18.776], [-6.589, 1.658, 18.772], [-1.082, 1.664, 18.77], [-12.139, 1.659, 18.77], [-3.843, 4.322, 18.757], [-7.984, 2.993, 20.788], [-5.223, 0.33, 20.79], [-13.535, -2.336, 20.761], [-10.75, 0.332, 20.781], [-2.471, 2.995, 20.777], [-7.976, 0.328, 20.803], [-5.229, 2.993, 20.802], [-13.533, 0.328, 20.78], [-10.744, 2.994, 20.788], [-2.471, 0.329, 20.782], [-6.604, -1.003, 22.836], [-3.848, 1.659, 22.811], [-12.135, -1.007, 22.769], [-9.362, 1.664, 22.81], [-1.079, 4.331, 22.771], [-9.36, -1.004, 22.809], [-6.602, 1.662, 22.836], [-1.078, 1.658, 22.77], [-12.134, 1.667, 22.771], [-3.846, 4.328, 22.813]]}, "structure_relaxed_in_r2scan": {"lattice_angstrom": [[0.0, 5.329, 0.0], [-13.845, -2.664, 0.0], [-1.218, -1.431, 38.151]], "species": ["Ir", "Hf", "Hf", "Hf", "Ir", "Ir", "Hf", "Hf", "Ir", "Ir", "Ir", "Ir", "Ir", "Ir", "Ir", "Ir", "Ir", "Ir", "Ir", "Ir", "Si", "Si", "Si", "Si", "Si", "Si", "Si", "Si", "Si", "C", "C", "C", "C", "C", "C", "C", "C", "C", "Si", "Si", "Si", "Si", "Si", "Si", "Si", "Si", "Si", "C", "C", "C", "C", "C", "C", "C", "C", "C", "Si", "Si", "Si", "Si", "Si", "Si", "Si", "Si", "Si", "C", "C", "C", "C", "C", "C", "C", "C", "C", "Si", "Si", "Si", "Si", "Si", "Si", "Si", "Si", "Si", "C", "C", "C", "C", "C", "C", "C", "C", "C", "Si", "Si", "Si", "Si", "Si", "Si", "Si", "Si", "Si", "C", "C", "C", "C", "C", "C", "C", "C", "C", "Si", "Si", "Si", "Si", "Si", "Si", "Si", "Si", "Si", "C", "C", "C", "C", "C", "C", "C", "C", "C", "Si", "Si", "Si", "Si", "Si", "Si", "Si", "Si", "Si", "C", "C", "C", "C", "C", "C", "C", "C", "C", "Si", "Si", "Si", "Si", "Si", "Si", "Si", "Si", "Si", "C", "C", "C", "C", "C", "C", "C", "C", "C", "Si", "Si", "Si", "Si", "Si", "Si", "Si", "Si", "Si", "Ir", "Ir", "Hf", "Hf", "Ir", "Ir", "Hf", "Hf", "Hf", "Si", "Ir", "Ir", "Ir", "Ir", "Ir", "Ir", "Ir", "Ir", "Ir", "Ir", "Hf", "Hf", "Hf", "Hf", "Hf", "Ir", "Ir", "Ir", "Ir", "Ir", "Ir", "Ir", "Ir", "Ir", "Ir", "Ir", "Ir", "Ir", "Ir", "Ir", "Hf", "Hf", "Hf", "Hf", "Hf", "Ir", "Ir", "Ir", "Ir", "Ir", "Ir", "Ir", "Ir", "Ir", "Ir", "Ir", "Ir", "Ir", "Ir", "Ir"], "cartesian_positions_angstrom": [[-12.307, 1.752, -13.359], [-9.564, 1.75, -13.362], [-1.205, 4.415, -13.36], [-12.308, -0.91, -13.372], [-9.512, -0.912, -13.275], [-1.258, 1.754, -13.273], [-4.024, 1.753, -13.32], [-6.747, -0.913, -13.322], [-6.801, 1.752, -13.223], [-3.968, 4.418, -13.222], [-13.66, -2.258, -11.313], [-10.953, 3.07, -11.314], [-10.956, 0.439, -11.288], [-13.66, 0.441, -11.288], [-2.569, 0.417, -11.131], [-8.2, 3.08, -11.133], [-2.572, 3.081, -11.13], [-8.198, 0.414, -11.129], [-5.386, 3.077, -11.092], [-5.384, 0.413, -11.099], [-12.306, 1.784, -9.834], [-1.212, 4.413, -9.776], [-9.557, 1.748, -9.776], [-6.66, 1.74, -9.698], [-4.11, 4.409, -9.698], [-10.057, -0.926, -9.722], [-0.712, 1.74, -9.723], [-3.74, 1.743, -9.687], [-7.029, -0.924, -9.686], [-12.308, 1.795, -7.928], [-0.113, 1.76, -7.901], [-10.658, -0.903, -7.901], [-1.5, 4.435, -7.885], [-9.271, 1.77, -7.885], [-7.562, -0.9, -7.845], [-3.207, 1.765, -7.845], [-6.24, 1.766, -7.838], [-4.529, 4.43, -7.838], [-12.308, -0.008, -7.372], [-1.607, 2.672, -7.233], [-9.162, 0.007, -7.234], [-13.844, -2.67, -7.242], [-10.772, 2.66, -7.243], [-7.726, 2.668, -7.211], [-3.044, 0.004, -7.21], [-6.089, 0.008, -7.193], [-4.68, 2.672, -7.193], [-12.307, -0.011, -5.418], [-9.207, 0.003, -5.345], [-10.774, 2.661, -5.351], [-6.128, 0.007, -5.317], [-7.713, 2.668, -5.328], [-3.058, 0.004, -5.327], [-4.641, 2.671, -5.317], [0.006, -0.005, -5.351], [-1.562, 2.668, -5.344], [0.002, 1.775, -4.738], [-10.77, -0.889, -4.738], [-12.306, 1.766, -4.734], [-7.683, -0.886, -4.708], [-9.238, 1.777, -4.711], [-4.604, 4.446, -4.701], [-6.166, 1.782, -4.701], [-1.531, 4.442, -4.711], [-3.086, 1.779, -4.708], [0.0, 1.776, -2.831], [-10.768, -0.888, -2.831], [-12.307, 1.776, -2.831], [-7.692, -0.888, -2.831], [-9.23, 1.776, -2.831], [-4.615, 4.441, -2.831], [-6.153, 1.776, -2.831], [-1.538, 4.441, -2.831], [-3.077, 1.776, -2.831], [-1.538, 0.888, -2.204], [-12.307, -1.776, -2.204], [0.0, 3.553, -2.204], [-9.23, -1.776, -2.204], [-10.768, 0.888, -2.204], [-6.153, 3.553, -2.204], [-7.692, 0.888, -2.204], [-3.077, 3.553, -2.204], [-4.615, 0.888, -2.204], [-1.538, 0.888, -0.317], [-12.307, -1.776, -0.317], [0.0, 3.553, -0.317], [-9.23, -1.776, -0.317], [-10.768, 0.888, -0.317], [-6.153, 3.553, -0.317], [-7.692, 0.888, -0.317], [-3.077, 3.553, -0.317], [-4.615, 0.888, -0.317], [-12.307, 0.0, 0.314], [-9.23, 0.0, 0.314], [-10.768, 2.664, 0.314], [-6.153, 0.0, 0.314], [-7.692, 2.664, 0.314], [-3.077, 0.0, 0.314], [-4.615, 2.664, 0.314], [0.0, 0.0, 0.314], [-1.538, 2.664, 0.314], [-12.307, 0.0, 2.206], [-9.23, 0.0, 2.206], [-10.768, 2.664, 2.206], [-6.153, 0.0, 2.206], [-7.692, 2.664, 2.206], [-3.077, 0.0, 2.206], [-4.615, 2.664, 2.206], [0.0, 0.0, 2.206], [-1.538, 2.664, 2.206], [-1.538, 0.888, 2.831], [-12.307, -1.776, 2.831], [0.0, 3.553, 2.831], [-9.23, -1.776, 2.831], [-10.768, 0.888, 2.831], [-6.153, 3.553, 2.831], [-7.692, 0.888, 2.831], [-3.077, 3.553, 2.831], [-4.615, 0.888, 2.831], [-1.538, 0.887, 4.706], [-12.314, -1.77, 4.711], [0.003, 3.553, 4.719], [-9.224, -1.771, 4.711], [-10.769, 0.896, 4.723], [-6.156, 3.552, 4.707], [-7.696, 0.888, 4.719], [-3.072, 3.562, 4.712], [-4.621, 0.898, 4.712], [-0.012, 1.776, 5.354], [-10.769, -0.893, 5.333], [-12.311, 1.79, 5.353], [-7.682, -0.889, 5.356], [-9.227, 1.79, 5.355], [-4.623, 4.447, 5.33], [-6.166, 1.781, 5.354], [-1.527, 4.445, 5.354], [-3.07, 1.783, 5.33], [-10.77, -0.899, 7.199], [-4.629, 4.448, 7.193], [-3.065, 1.783, 7.193], [-12.318, 1.799, 7.241], [-9.222, 1.799, 7.244], [-6.171, 1.79, 7.245], [-1.524, 4.454, 7.246], [-0.022, 1.783, 7.248], [-7.674, -0.881, 7.251], [-4.603, 2.663, 7.803], [-3.092, -0.001, 7.805], [-12.306, 0.005, 7.809], [-9.235, 0.005, 7.815], [-10.771, 2.657, 7.89], [-6.132, 0.025, 7.902], [-1.563, 2.689, 7.902], [-13.846, -2.638, 7.932], [-7.694, 2.691, 7.934], [-4.566, 2.623, 9.638], [-3.131, -0.04, 9.641], [-12.297, -0.018, 9.64], [-9.248, -0.016, 9.65], [-10.774, 2.617, 9.817], [-6.114, 0.045, 9.828], [-1.583, 2.711, 9.831], [-13.847, -2.606, 9.9], [-7.694, 2.723, 9.905], [-10.776, -0.908, 10.348], [-4.596, 4.313, 10.389], [-3.101, 1.651, 10.393], [-9.218, 1.673, 10.443], [-12.329, 1.664, 10.441], [-6.067, 1.901, 10.474], [-13.823, -0.71, 10.469], [-1.627, 4.569, 10.475], [-7.717, -0.709, 10.473], [-5.196, 2.987, 12.634], [-2.475, 0.321, 12.64], [-7.905, 2.904, 12.716], [-13.614, -2.415, 12.718], [-13.452, 0.26, 12.686], [-8.053, 0.251, 12.696], [-10.75, 0.377, 12.812], [-2.35, 2.977, 12.771], [-5.313, 0.314, 12.773], [-10.753, 3.024, 13.333], [-3.834, 1.644, 14.686], [-3.833, 4.307, 14.687], [-6.612, -1.026, 14.703], [-1.054, 1.644, 14.702], [-12.166, -1.005, 14.757], [-9.345, -1.007, 14.759], [-1.068, 4.314, 14.723], [-6.598, 1.647, 14.724], [-12.168, 1.637, 14.761], [-9.342, 1.634, 14.768], [-7.967, 2.978, 16.799], [-5.202, 0.315, 16.756], [-13.543, -2.351, 16.799], [-10.755, 0.312, 16.807], [-2.468, 2.981, 16.758], [-7.959, 0.312, 16.769], [-5.215, 2.984, 16.738], [-13.551, 0.312, 16.767], [-10.755, 2.979, 16.728], [-2.453, 0.32, 16.734], [-6.592, -1.015, 18.782], [-3.838, 1.65, 18.773], [-12.142, -1.017, 18.788], [-9.364, 1.65, 18.783], [-1.082, 4.319, 18.774], [-9.362, -1.016, 18.786], [-6.592, 1.652, 18.778], [-1.08, 1.65, 18.775], [-12.14, 1.652, 18.782], [-3.842, 4.314, 18.772], [-7.978, 2.985, 20.805], [-5.22, 0.32, 20.805], [-13.531, -2.345, 20.788], [-10.747, 0.319, 20.798], [-2.461, 2.984, 20.796], [-7.976, 0.322, 20.828], [-5.226, 2.983, 20.826], [-13.528, 0.32, 20.8], [-10.739, 2.982, 20.807], [-2.469, 0.318, 20.81], [-6.602, -1.012, 22.859], [-3.844, 1.652, 22.84], [-12.13, -1.015, 22.807], [-9.36, 1.654, 22.838], [-1.077, 4.32, 22.807], [-9.36, -1.014, 22.834], [-6.602, 1.653, 22.86], [-1.078, 1.649, 22.805], [-12.132, 1.655, 22.806], [-3.847, 4.318, 22.841]]}}, {"contact_face": "(110)", "contact_strains_percent": [4.1, -4.4], "area_angstrom2": 65.6, "formula": "C64Hf12Ir40Si74", "electron_barrier_eV": 0.78, "hole_barrier_eV": 2.13, "interface_energy_J_per_m2": 1.35, "rough_electron_barrier_at_the_opposite_face_eV": 1.59, "k_mesh": [6, 2, 1], "largest_force_eV_per_angstrom": 0.257, "relaxation_settled": true, "thickest_mixed_layer_angstrom": 0.6, "contact_atoms": 52, "contact_atoms_over_3.6_angstrom_from_the_semiconductors": 26, "structure_from_the_learned_potential": {"lattice_angstrom": [[0.0, 5.329, 0.0], [-12.307, 0.0, 0.0], [-3.535, 2.269, 34.538]], "species": ["Ir", "Ir", "Ir", "Ir", "Ir", "Ir", "Hf", "Hf", "Ir", "Hf", "Ir", "Ir", "Ir", "Ir", "Ir", "Ir", "Ir", "Ir", "Si", "Si", "Si", "Si", "Si", "Si", "Si", "Si", "C", "C", "C", "C", "C", "C", "C", "C", "Si", "Si", "Si", "Si", "Si", "Si", "Si", "Si", "C", "C", "C", "C", "C", "C", "C", "C", "Si", "Si", "Si", "Si", "Si", "Si", "Si", "Si", "C", "C", "C", "C", "C", "C", "C", "C", "Si", "Si", "Si", "Si", "Si", "Si", "Si", "Si", "C", "C", "C", "C", "C", "C", "C", "C", "Si", "Si", "Si", "Si", "Si", "Si", "Si", "Si", "C", "C", "C", "C", "C", "C", "C", "C", "Si", "Si", "Si", "Si", "Si", "Si", "Si", "Si", "C", "C", "C", "C", "C", "C", "C", "C", "Si", "Si", "Si", "Si", "Si", "Si", "Si", "Si", "C", "C", "C", "C", "C", "C", "C", "C", "Si", "Si", "Si", "Si", "Si", "Si", "Si", "Si", "C", "C", "C", "C", "C", "C", "C", "C", "Si", "Si", "Si", "Si", "Si", "Si", "Si", "Si", "Ir", "Ir", "Ir", "Ir", "Si", "Si", "Ir", "Ir", "Ir", "Hf", "Hf", "Hf", "Ir", "Ir", "Ir", "Ir", "Ir", "Ir", "Hf", "Hf", "Hf", "Ir", "Ir", "Ir", "Ir", "Ir", "Ir", "Ir", "Ir", "Ir", "Hf", "Hf", "Hf", "Ir", "Ir", "Ir"], "cartesian_positions_angstrom": [[-12.052, 3.088, -14.08], [-7.938, 3.071, -14.014], [-7.943, 0.419, -14.035], [-12.052, 0.443, -14.019], [-3.882, 0.416, -13.983], [-3.884, 3.073, -13.976], [-9.99, 4.462, -12.8], [-1.779, 4.383, -12.778], [-10.034, 1.8, -12.693], [-5.944, 4.405, -12.638], [-5.94, 1.726, -12.657], [-1.762, 1.741, -12.596], [-7.904, 0.609, -11.247], [-12.132, 3.236, -11.237], [-4.08, 2.823, -11.171], [-3.528, 0.186, -11.137], [-11.714, 0.564, -11.056], [-8.369, 3.197, -11.032], [-6.227, 2.027, -10.072], [-1.433, 4.682, -9.953], [-9.636, 1.528, -9.887], [-10.439, 4.225, -9.861], [-4.82, 4.388, -9.604], [-2.825, 1.76, -9.58], [-7.197, 4.525, -9.581], [-0.503, 1.854, -9.54], [-6.161, 1.794, -8.006], [-1.528, 4.454, -7.964], [-9.307, 1.722, -7.948], [-10.708, 4.391, -7.937], [-7.653, 4.464, -7.796], [-4.59, 4.44, -7.769], [-0.036, 1.798, -7.764], [-3.101, 1.779, -7.751], [-7.72, 2.639, -7.331], [-12.279, 5.308, -7.294], [-9.221, 5.312, -7.251], [-10.774, 2.645, -7.24], [-4.653, 2.655, -7.225], [-3.048, 5.321, -7.216], [-6.128, 0.042, -7.212], [-1.566, 2.699, -7.181], [-9.234, -0.001, -5.354], [-10.764, 2.664, -5.347], [-6.148, 5.35, -5.329], [-7.703, 2.649, -5.394], [-3.058, 5.324, -5.328], [-4.639, 2.661, -5.332], [0.01, -0.014, -5.376], [-1.546, 2.684, -5.311], [-10.764, 4.437, -4.721], [0.003, 1.772, -4.727], [-7.693, 4.434, -4.737], [-9.229, 1.773, -4.726], [-4.612, 4.444, -4.716], [-6.169, 1.783, -4.712], [-1.526, 4.448, -4.703], [-3.086, 1.779, -4.713], [-10.768, 4.441, -2.831], [0.0, 1.776, -2.831], [-7.692, 4.441, -2.831], [-9.23, 1.776, -2.831], [-4.615, 4.441, -2.831], [-6.153, 1.776, -2.831], [-1.538, 4.441, -2.831], [-3.077, 1.776, -2.831], [0.0, 3.553, -2.204], [-1.538, 0.888, -2.204], [-9.23, 3.553, -2.204], [-10.768, 0.888, -2.204], [-6.153, 3.553, -2.204], [-7.692, 0.888, -2.204], [-3.077, 3.553, -2.204], [-4.615, 0.888, -2.204], [0.0, 3.553, -0.317], [-1.538, 0.888, -0.317], [-9.23, 3.553, -0.317], [-10.768, 0.888, -0.317], [-6.153, 3.553, -0.317], [-7.692, 0.888, -0.317], [-3.077, 3.553, -0.317], [-4.615, 0.888, -0.317], [-9.23, 0.0, 0.314], [-10.768, 2.664, 0.314], [-6.153, 5.329, 0.314], [-7.692, 2.664, 0.314], [-3.077, 5.329, 0.314], [-4.615, 2.664, 0.314], [0.0, 0.0, 0.314], [-1.538, 2.664, 0.314], [-9.23, 0.0, 2.206], [-10.768, 2.664, 2.206], [-6.153, 5.329, 2.206], [-7.692, 2.664, 2.206], [-3.077, 5.329, 2.206], [-4.615, 2.664, 2.206], [0.0, 0.0, 2.206], [-1.538, 2.664, 2.206], [0.0, 3.553, 2.831], [-1.538, 0.888, 2.831], [-9.23, 3.553, 2.831], [-10.768, 0.888, 2.831], [-6.153, 3.553, 2.831], [-7.692, 0.888, 2.831], [-3.077, 3.553, 2.831], [-4.615, 0.888, 2.831], [0.004, 3.554, 4.727], [-1.535, 0.889, 4.722], [-9.23, 3.55, 4.73], [-10.766, 0.887, 4.731], [-6.156, 3.556, 4.723], [-7.695, 0.887, 4.728], [-3.076, 3.554, 4.721], [-4.618, 0.892, 4.72], [-10.764, 4.439, 5.355], [0.004, 1.777, 5.346], [-7.695, 4.439, 5.352], [-9.23, 1.776, 5.353], [-4.615, 4.445, 5.334], [-6.161, 1.78, 5.338], [-1.537, 4.442, 5.337], [-3.076, 1.775, 5.335], [-4.613, 4.447, 7.227], [-6.168, 1.784, 7.233], [-3.078, 1.77, 7.23], [-1.538, 4.442, 7.233], [-7.694, 4.44, 7.258], [-12.3, 1.778, 7.249], [-9.228, 1.78, 7.263], [-10.763, 4.44, 7.265], [-4.622, 2.667, 7.82], [-3.074, 5.321, 7.851], [-6.15, 5.339, 7.846], [-1.541, 2.669, 7.843], [-12.311, 5.327, 7.859], [-7.698, 2.667, 7.891], [-10.762, 2.662, 7.884], [-9.224, 0.012, 7.891], [-4.627, 2.676, 9.706], [-6.142, 0.024, 9.749], [-1.554, 2.669, 9.742], [-3.072, 0.01, 9.745], [-7.726, 2.655, 9.798], [-9.216, 0.015, 9.807], [-0.026, 5.309, 9.767], [-10.752, 2.646, 9.811], [-3.094, 1.805, 10.315], [-4.642, 4.426, 10.347], [-6.11, 1.795, 10.373], [-0.052, 1.757, 10.348], [-10.746, 4.435, 10.384], [-7.665, 4.479, 10.384], [-1.524, 4.408, 10.462], [-9.267, 1.75, 10.582], [-3.216, 5.13, 12.083], [-7.384, 2.806, 12.114], [-11.478, 2.737, 12.243], [-11.601, 0.096, 12.292], [-3.261, 2.357, 12.63], [-7.391, 0.338, 12.661], [-9.454, 1.346, 13.336], [-5.318, 1.338, 13.394], [-1.266, 1.407, 13.538], [-1.173, 4.051, 13.648], [-5.321, 4.006, 13.652], [-9.51, 4.034, 13.649], [-7.403, 2.672, 14.842], [-3.29, 5.368, 14.867], [-11.487, 2.687, 14.952], [-11.463, 0.047, 14.986], [-7.407, 5.326, 15.019], [-3.299, 2.716, 15.046], [-1.239, 1.358, 16.324], [-5.353, 1.36, 16.302], [-9.439, 1.364, 16.342], [-1.223, 4.029, 16.35], [-5.359, 4.024, 16.351], [-9.435, 4.019, 16.336], [-11.483, 2.69, 17.71], [-3.304, 2.692, 17.765], [-7.393, 2.685, 17.706], [-11.474, 5.362, 17.74], [-3.306, 5.354, 17.682], [-7.394, 5.358, 17.764], [-1.231, 4.022, 19.106], [-5.367, 4.023, 19.169], [-9.434, 4.02, 19.106], [-1.23, 1.356, 19.071], [-5.35, 1.36, 19.079], [-9.431, 1.358, 19.157]]}, "structure_relaxed_in_r2scan": {"lattice_angstrom": [[0.0, 5.329, 0.0], [-12.307, 0.0, 0.0], [-3.551, 2.23, 34.555]], "species": ["Ir", "Ir", "Ir", "Ir", "Ir", "Ir", "Hf", "Hf", "Ir", "Hf", "Ir", "Ir", "Ir", "Ir", "Ir", "Ir", "Ir", "Ir", "Si", "Si", "Si", "Si", "Si", "Si", "Si", "Si", "C", "C", "C", "C", "C", "C", "C", "C", "Si", "Si", "Si", "Si", "Si", "Si", "Si", "Si", "C", "C", "C", "C", "C", "C", "C", "C", "Si", "Si", "Si", "Si", "Si", "Si", "Si", "Si", "C", "C", "C", "C", "C", "C", "C", "C", "Si", "Si", "Si", "Si", "Si", "Si", "Si", "Si", "C", "C", "C", "C", "C", "C", "C", "C", "Si", "Si", "Si", "Si", "Si", "Si", "Si", "Si", "C", "C", "C", "C", "C", "C", "C", "C", "Si", "Si", "Si", "Si", "Si", "Si", "Si", "Si", "C", "C", "C", "C", "C", "C", "C", "C", "Si", "Si", "Si", "Si", "Si", "Si", "Si", "Si", "C", "C", "C", "C", "C", "C", "C", "C", "Si", "Si", "Si", "Si", "Si", "Si", "Si", "Si", "C", "C", "C", "C", "C", "C", "C", "C", "Si", "Si", "Si", "Si", "Si", "Si", "Si", "Si", "Ir", "Ir", "Ir", "Ir", "Si", "Si", "Ir", "Ir", "Ir", "Hf", "Hf", "Hf", "Ir", "Ir", "Ir", "Ir", "Ir", "Ir", "Hf", "Hf", "Hf", "Ir", "Ir", "Ir", "Ir", "Ir", "Ir", "Ir", "Ir", "Ir", "Hf", "Hf", "Hf", "Ir", "Ir", "Ir"], "cartesian_positions_angstrom": [[-12.068, 3.091, -14.062], [-7.962, 3.104, -14.034], [-7.981, 0.429, -14.047], [-12.09, 0.437, -14.055], [-3.902, 0.423, -13.952], [-3.902, 3.085, -13.988], [-10.002, 4.46, -12.794], [-1.792, 4.377, -12.757], [-10.065, 1.793, -12.692], [-5.962, 4.434, -12.65], [-6.005, 1.762, -12.638], [-1.772, 1.737, -12.619], [-7.916, 0.578, -11.23], [-12.158, 3.236, -11.239], [-4.103, 2.826, -11.19], [-3.527, 0.191, -11.125], [-11.713, 0.553, -11.072], [-8.401, 3.169, -11.045], [-6.244, 2.052, -10.044], [-1.451, 4.751, -9.947], [-9.61, 1.508, -9.862], [-10.455, 4.215, -9.874], [-4.835, 4.377, -9.616], [-2.838, 1.782, -9.589], [-7.216, 4.485, -9.589], [-0.47, 1.852, -9.54], [-6.161, 1.788, -7.995], [-1.527, 4.462, -7.967], [-9.301, 1.722, -7.938], [-10.706, 4.394, -7.945], [-7.654, 4.456, -7.792], [-4.59, 4.436, -7.776], [-0.033, 1.8, -7.76], [-3.098, 1.784, -7.758], [-7.715, 2.638, -7.32], [-12.28, 5.311, -7.296], [-9.22, 5.31, -7.252], [-10.769, 2.649, -7.241], [-4.651, 2.657, -7.227], [-3.052, 5.326, -7.226], [-6.13, 0.03, -7.213], [-1.563, 2.701, -7.186], [-9.233, -0.004, -5.35], [-10.762, 2.664, -5.344], [-6.144, 5.348, -5.326], [-7.701, 2.649, -5.384], [-3.058, 5.325, -5.33], [-4.636, 2.66, -5.33], [0.012, -0.015, -5.372], [-1.546, 2.686, -5.311], [-10.763, 4.436, -4.723], [0.004, 1.774, -4.733], [-7.691, 4.435, -4.74], [-9.229, 1.77, -4.728], [-4.61, 4.443, -4.72], [-6.166, 1.781, -4.714], [-1.528, 4.449, -4.709], [-3.086, 1.778, -4.718], [-10.768, 4.441, -2.831], [0.0, 1.776, -2.831], [-7.692, 4.441, -2.831], [-9.23, 1.776, -2.831], [-4.615, 4.441, -2.831], [-6.153, 1.776, -2.831], [-1.538, 4.441, -2.831], [-3.077, 1.776, -2.831], [0.0, 3.553, -2.204], [-1.538, 0.888, -2.204], [-9.23, 3.553, -2.204], [-10.768, 0.888, -2.204], [-6.153, 3.553, -2.204], [-7.692, 0.888, -2.204], [-3.077, 3.553, -2.204], [-4.615, 0.888, -2.204], [0.0, 3.553, -0.317], [-1.538, 0.888, -0.317], [-9.23, 3.553, -0.317], [-10.768, 0.888, -0.317], [-6.153, 3.553, -0.317], [-7.692, 0.888, -0.317], [-3.077, 3.553, -0.317], [-4.615, 0.888, -0.317], [-9.23, 0.0, 0.314], [-10.768, 2.664, 0.314], [-6.153, 5.329, 0.314], [-7.692, 2.664, 0.314], [-3.077, 5.329, 0.314], [-4.615, 2.664, 0.314], [0.0, 0.0, 0.314], [-1.538, 2.664, 0.314], [-9.23, 0.0, 2.206], [-10.768, 2.664, 2.206], [-6.153, 5.329, 2.206], [-7.692, 2.664, 2.206], [-3.077, 5.329, 2.206], [-4.615, 2.664, 2.206], [0.0, 0.0, 2.206], [-1.538, 2.664, 2.206], [0.0, 3.553, 2.831], [-1.538, 0.888, 2.831], [-9.23, 3.553, 2.831], [-10.768, 0.888, 2.831], [-6.153, 3.553, 2.831], [-7.692, 0.888, 2.831], [-3.077, 3.553, 2.831], [-4.615, 0.888, 2.831], [0.007, 3.557, 4.726], [-1.531, 0.894, 4.72], [-9.225, 3.555, 4.727], [-10.762, 0.891, 4.725], [-6.149, 3.558, 4.72], [-7.689, 0.888, 4.721], [-3.07, 3.559, 4.719], [-4.612, 0.895, 4.717], [-10.761, 4.446, 5.355], [0.008, 1.78, 5.348], [-7.686, 4.442, 5.352], [-9.221, 1.778, 5.349], [-4.609, 4.45, 5.338], [-6.154, 1.782, 5.339], [-1.531, 4.449, 5.342], [-3.07, 1.781, 5.338], [-4.603, 4.456, 7.224], [-6.154, 1.785, 7.226], [-3.067, 1.785, 7.225], [-1.526, 4.453, 7.233], [-7.678, 4.444, 7.249], [-12.292, 1.784, 7.243], [-9.212, 1.778, 7.242], [-10.756, 4.45, 7.256], [-4.614, 2.676, 7.832], [-3.063, 5.338, 7.855], [-6.138, 5.344, 7.863], [-1.53, 2.681, 7.858], [-12.3, 5.336, 7.874], [-7.685, 2.669, 7.881], [-10.742, 2.665, 7.865], [-9.208, 0.01, 7.891], [-4.617, 2.695, 9.703], [-6.126, 0.035, 9.765], [-1.533, 2.694, 9.743], [-3.059, 0.044, 9.749], [-7.705, 2.656, 9.781], [-9.195, 0.005, 9.791], [-0.011, 5.334, 9.786], [-10.719, 2.652, 9.76], [-3.08, 1.84, 10.332], [-4.614, 4.442, 10.373], [-6.101, 1.814, 10.382], [-0.004, 1.804, 10.342], [-10.725, 4.422, 10.374], [-7.65, 4.472, 10.397], [-1.533, 4.433, 10.495], [-9.25, 1.745, 10.557], [-3.258, 5.081, 12.179], [-7.406, 2.788, 12.119], [-11.642, 2.708, 12.357], [-11.659, 0.013, 12.265], [-3.278, 2.274, 12.626], [-7.425, 0.381, 12.713], [-9.548, 1.331, 13.276], [-5.332, 1.306, 13.449], [-1.311, 1.345, 13.611], [-1.249, 4.001, 13.704], [-5.368, 3.965, 13.646], [-9.538, 4.0, 13.668], [-7.459, 2.634, 14.879], [-3.345, 5.308, 14.932], [-11.511, 2.662, 15.063], [-11.504, 0.014, 14.966], [-7.449, 5.291, 15.021], [-3.335, 2.659, 15.056], [-1.287, 1.312, 16.369], [-5.396, 1.322, 16.341], [-9.466, 1.336, 16.377], [-1.274, 3.981, 16.384], [-5.408, 3.983, 16.357], [-9.462, 4.0, 16.358], [-11.512, 2.667, 17.769], [-3.351, 2.663, 17.777], [-7.433, 2.66, 17.734], [-11.516, 5.328, 17.739], [-3.349, 5.325, 17.726], [-7.429, 5.322, 17.804], [-1.274, 3.998, 19.148], [-5.402, 3.989, 19.198], [-9.463, 3.992, 19.158], [-1.274, 1.329, 19.089], [-5.398, 1.326, 19.106], [-9.467, 1.334, 19.152]]}}], "notes_on_the_results": {"notes": ["the search could add or remove atoms at the chemical potentials given, as if from a reservoir, and the interface energy includes what that gained; had the two crystals been their only source, with pure elements left over, the same cells would give 1.86 J/m², or less if those elements reacted in turn"]}, "run_times": ["structure search with the learned potential PET-MAD, 3 runs (74 to 233 atoms): 575 to 1,195 s each on 16 vCPUs (AMD EPYC).", "r²SCAN relaxation in our DFT code, 2 runs (190 to 233 atoms): 568 to 790 s each on 16 vCPUs (Intel Xeon).", "r²SCAN single point in our DFT code (233 atoms): 2,911 s on 16 vCPUs (Intel Xeon).", "r²SCAN single point in our DFT code (190 atoms): 162 s on 16 vCPUs (Intel Xeon)."]}